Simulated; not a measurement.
{"series": "The ions of RuOₙCl2, in the gas", "what_changes": "the number of O ligands, n", "about": "These values are gathered from the members' own records, and the series may have further members that aren't given here. A pair of members is compared in the methods that have both. The methods disagree on it if two put it in opposite orders, each by more than any stated margin, and it's otherwise too close to tell if one is within that margin. Signs are counted likewise. A percentage is null where the mean size is within the margin. Agreement between methods doesn't show that they're right.", "quantities": [{"quantity": "the vertical ionisation energy, in eV", "methods_and_checks": ["Single points in PySCF, in a triple-zeta basis with diffuse functions (quadruple zeta for CCSD(T)), on ωB97X-D3(BJ) structures, with a shared spin–orbit shift and, unless the value is vertical, zero-point energy. A member may never have been made. The check that follows covers only the members that are marked as within it. On 24 measured vertical ionisation energies of transition metals' compounds (d⁰ and d¹⁰ halides and oxides, metallocenes and two carbonyls), ωB97M-V is off by a mean of 0.22 eV (2.3%), which passes the limit of 5% that was set beforehand, as do its trends."], "members": [{"member": "RuCl2", "ωB97M-V": 10.28, "PBE0-D3(BJ)": 9.93, "r²SCAN-D4": 9.69, "B2GP-PLYP-D3(BJ)": 9.98, "CCSD(T)": 9.99}, {"member": "RuOCl2", "note": "The methods disagree on the spin of RuOCl2: the triplet is lower in r²SCAN-D4, by up to 0.03 eV. The relaxed RuOCl2 is taken as the singlet in every method. In the reference determinant of B2GP-PLYP-D3(BJ), RuOCl2⁺ at the neutral's structure is a mixture of spins (⟨S²⟩ is 1.00, against 0.75 for a pure doublet), which makes B2GP-PLYP-D3(BJ) less sure. Its own record has more doubts.", "ωB97M-V": 10.07, "PBE0-D3(BJ)": 9.83, "r²SCAN-D4": 9.5, "B2GP-PLYP-D3(BJ)": 10.08, "CCSD(T)": 9.81}, {"member": "RuO2Cl2", "note": "ωB97M-V is 0.40 eV from CCSD(T) for this value, so the main value is unsure. The double hybrid lies 0.66 eV outside the other functionals' range for this value. Either side may be wrong, as where one determinant describes a species badly. Its own record has more doubts.", "ωB97M-V": 10.66, "PBE0-D3(BJ)": 10.31, "r²SCAN-D4": 9.89, "B2GP-PLYP-D3(BJ)": 11.31, "CCSD(T)": 10.26}], "agreement": {"margin": 0.05, "all methods": {"on_each_member's_sign": {"agree": 3, "disagree": 0}, "on_each_pair's_order": {"agree": 2, "disagree": 1}}, "PBE0-D3(BJ) against ωB97M-V": {"on_each_member's_sign": {"agree": 3, "disagree": 0}, "on_each_pair's_order": {"agree": 3, "disagree": 0}, "mean_difference": -0.313, "mean_absolute_difference_as_percent_of_the_mean_size": 3.0, "mean_absolute_difference_in_changes_between_members_as_percent_of_their_mean_size": 18.6}, "r²SCAN-D4 against ωB97M-V": {"on_each_member's_sign": {"agree": 3, "disagree": 0}, "on_each_pair's_order": {"agree": 3, "disagree": 0}, "mean_difference": -0.643, "mean_absolute_difference_as_percent_of_the_mean_size": 6.2, "mean_absolute_difference_in_changes_between_members_as_percent_of_their_mean_size": 33.9}, "B2GP-PLYP-D3(BJ) against ωB97M-V": {"on_each_member's_sign": {"agree": 3, "disagree": 0}, "on_each_pair's_order": {"agree": 2, "disagree": 1}, "mean_difference": 0.12, "mean_absolute_difference_as_percent_of_the_mean_size": 3.1, "mean_absolute_difference_in_changes_between_members_as_percent_of_their_mean_size": 161.0}, "CCSD(T) against ωB97M-V": {"on_each_member's_sign": {"agree": 3, "disagree": 0}, "on_each_pair's_order": {"agree": 3, "disagree": 0}, "mean_difference": -0.317, "mean_absolute_difference_as_percent_of_the_mean_size": 3.1, "mean_absolute_difference_in_changes_between_members_as_percent_of_their_mean_size": 23.7}}}, {"quantity": "the adiabatic ionisation energy, in eV", "methods_and_checks": ["Single points in PySCF, in a triple-zeta basis with diffuse functions (quadruple zeta for CCSD(T)), on ωB97X-D3(BJ) structures, with a shared spin–orbit shift and, unless the value is vertical, zero-point energy. A member may never have been made. Each ion has the lowest form that any start reached. Other isomers weren't searched for, and may lie lower. The check that follows covers only the members that are marked as within it. On 23 measured adiabatic ionisation energies of transition metals' compounds (small oxides, carbonyls, Cp compounds and three monofluorides), ωB97M-V is off by a mean of 0.22 eV (2.9%), which passes the limit of 5% that was set beforehand, as do its trends."], "members": [{"member": "RuCl2", "ωB97M-V": 9.78, "PBE0-D3(BJ)": 9.65, "r²SCAN-D4": 9.43, "B2GP-PLYP-D3(BJ)": 9.64, "CCSD(T)": 9.78}, {"member": "RuOCl2", "note": "The methods disagree on the spin of RuOCl2: the triplet is lower in r²SCAN-D4, by up to 0.03 eV. The relaxed RuOCl2 is taken as the singlet in every method. In the reference determinant of CCSD(T), RuOCl2 is a mixture of spins (⟨S²⟩ is 0.45, against 0.00 for a pure singlet), which makes CCSD(T) less sure. Its own record has more doubts.", "ωB97M-V": 9.99, "PBE0-D3(BJ)": 9.75, "r²SCAN-D4": 9.47, "B2GP-PLYP-D3(BJ)": 9.97, "CCSD(T)": 9.77}, {"member": "RuO2Cl2", "note": "In the reference determinant of B2GP-PLYP-D3(BJ), RuO2Cl2⁺ is a mixture of spins (⟨S²⟩ is 1.36, against 0.75 for a pure doublet), which makes B2GP-PLYP-D3(BJ) less sure.", "ωB97M-V": 10.45, "PBE0-D3(BJ)": 10.1, "r²SCAN-D4": 9.74, "B2GP-PLYP-D3(BJ)": 11.02, "CCSD(T)": 10.16}], "agreement": {"margin": 0.05, "all methods": {"on_each_member's_sign": {"agree": 3, "disagree": 0}, "on_each_pair's_order": {"agree": 2, "disagree": 0, "too_close_to_tell": 1}}, "PBE0-D3(BJ) against ωB97M-V": {"on_each_member's_sign": {"agree": 3, "disagree": 0}, "on_each_pair's_order": {"agree": 3, "disagree": 0}, "mean_difference": -0.24, "mean_absolute_difference_as_percent_of_the_mean_size": 2.4, "mean_absolute_difference_in_changes_between_members_as_percent_of_their_mean_size": 32.8}, "r²SCAN-D4 against ωB97M-V": {"on_each_member's_sign": {"agree": 3, "disagree": 0}, "on_each_pair's_order": {"agree": 2, "disagree": 0, "too_close_to_tell": 1}, "mean_difference": -0.527, "mean_absolute_difference_as_percent_of_the_mean_size": 5.2, "mean_absolute_difference_in_changes_between_members_as_percent_of_their_mean_size": 53.7}, "B2GP-PLYP-D3(BJ) against ωB97M-V": {"on_each_member's_sign": {"agree": 3, "disagree": 0}, "on_each_pair's_order": {"agree": 3, "disagree": 0}, "mean_difference": 0.137, "mean_absolute_difference_as_percent_of_the_mean_size": 2.4, "mean_absolute_difference_in_changes_between_members_as_percent_of_their_mean_size": 106.0}, "CCSD(T) against ωB97M-V": {"on_each_member's_sign": {"agree": 3, "disagree": 0}, "on_each_pair's_order": {"agree": 2, "disagree": 0, "too_close_to_tell": 1}, "mean_difference": -0.17, "mean_absolute_difference_as_percent_of_the_mean_size": 1.7, "mean_absolute_difference_in_changes_between_members_as_percent_of_their_mean_size": 43.3}}}, {"quantity": "the adiabatic electron affinity, in eV", "methods_and_checks": ["Single points in PySCF, in a triple-zeta basis with diffuse functions (quadruple zeta for CCSD(T)), on ωB97X-D3(BJ) structures, with a shared spin–orbit shift and, unless the value is vertical, zero-point energy. A member may never have been made. Each ion has the lowest form that any start reached. Other isomers weren't searched for, and may lie lower. The check that follows covers only the members that are marked as within it. On 36 measured adiabatic electron affinities of transition metals' compounds (mostly oxides and carbonyls, with only two halides), ωB97M-V is off by a mean of 0.20 eV (9.8%), which passes the limit of 12% that was set beforehand, as do its trends."], "members": [{"member": "RuCl2", "ωB97M-V": 2.74, "PBE0-D3(BJ)": 2.48, "r²SCAN-D4": 2.47, "B2GP-PLYP-D3(BJ)": 2.67, "CCSD(T)": 2.65}, {"member": "RuOCl2", "note": "The methods disagree on the spin of RuOCl2: the triplet is lower in r²SCAN-D4, by up to 0.03 eV. The relaxed RuOCl2 is taken as the singlet in every method. In the reference determinant of CCSD(T), RuOCl2 is a mixture of spins (⟨S²⟩ is 0.45, against 0.00 for a pure singlet), which makes CCSD(T) less sure.", "ωB97M-V": 3.11, "PBE0-D3(BJ)": 2.95, "r²SCAN-D4": 2.78, "B2GP-PLYP-D3(BJ)": 2.77, "CCSD(T)": 2.98}, {"member": "RuO2Cl2", "ωB97M-V": 3.67, "PBE0-D3(BJ)": 3.51, "r²SCAN-D4": 3.33, "B2GP-PLYP-D3(BJ)": 3.01, "CCSD(T)": 3.35}], "agreement": {"margin": 0.05, "all methods": {"on_each_member's_sign": {"agree": 3, "disagree": 0}, "on_each_pair's_order": {"agree": 3, "disagree": 0}}, "PBE0-D3(BJ) against ωB97M-V": {"on_each_member's_sign": {"agree": 3, "disagree": 0}, "on_each_pair's_order": {"agree": 3, "disagree": 0}, "mean_difference": -0.193, "mean_absolute_difference_as_percent_of_the_mean_size": 6.1, "mean_absolute_difference_in_changes_between_members_as_percent_of_their_mean_size": 10.8}, "r²SCAN-D4 against ωB97M-V": {"on_each_member's_sign": {"agree": 3, "disagree": 0}, "on_each_pair's_order": {"agree": 3, "disagree": 0}, "mean_difference": -0.313, "mean_absolute_difference_as_percent_of_the_mean_size": 9.9, "mean_absolute_difference_in_changes_between_members_as_percent_of_their_mean_size": 7.5}, "B2GP-PLYP-D3(BJ) against ωB97M-V": {"on_each_member's_sign": {"agree": 3, "disagree": 0}, "on_each_pair's_order": {"agree": 3, "disagree": 0}, "mean_difference": -0.357, "mean_absolute_difference_as_percent_of_the_mean_size": 11.2, "mean_absolute_difference_in_changes_between_members_as_percent_of_their_mean_size": 63.4}, "CCSD(T) against ωB97M-V": {"on_each_member's_sign": {"agree": 3, "disagree": 0}, "on_each_pair's_order": {"agree": 3, "disagree": 0}, "mean_difference": -0.18, "mean_absolute_difference_as_percent_of_the_mean_size": 5.7, "mean_absolute_difference_in_changes_between_members_as_percent_of_their_mean_size": 24.7}}}, {"quantity": "the peak of the total cross section for ionisation by electrons, in Å²", "methods_and_checks": ["The binary-encounter-Bethe (BEB) model, on PySCF's Hartree–Fock orbitals with its threshold moved to DFT's ionisation energy, or on G₀W₀'s levels from ωB97X-D3(BJ). Both have core potentials beyond Ne. On 1 measured peak cross section of a transition metal's compound, BEB on Hartree–Fock's levels is off by 0.30 Å² (2.0%), but that is too few to judge."], "members": [{"member": "RuCl2", "BEB on Hartree–Fock's levels": 10.7, "BEB on G₀W₀'s levels": 12.4}, {"member": "RuOCl2", "note": "The methods disagree on the spin of RuOCl2: the triplet is lower in r²SCAN-D4, by up to 0.03 eV. The relaxed RuOCl2 is taken as the singlet in every method. In the reference determinant of CCSD(T), RuOCl2 is a mixture of spins (⟨S²⟩ is 0.45, against 0.00 for a pure singlet), which makes CCSD(T) less sure.", "BEB on Hartree–Fock's levels": 11.2, "BEB on G₀W₀'s levels": 13.2}, {"member": "RuO2Cl2", "BEB on Hartree–Fock's levels": 11.8, "BEB on G₀W₀'s levels": 14.0}], "agreement": {"BEB on G₀W₀'s levels against BEB on Hartree–Fock's levels": {"on_each_member's_sign": {"agree": 3, "disagree": 0}, "on_each_pair's_order": {"agree": 3, "disagree": 0}, "mean_difference": 1.97, "mean_absolute_difference_as_percent_of_the_mean_size": 17.5, "mean_absolute_difference_in_changes_between_members_as_percent_of_their_mean_size": 45.5}}}, {"quantity": "the mean static electronic polarisability, in Å³", "methods_and_checks": ["ωB97M-V without its VV10 term, in PySCF, with all electrons in x2c-TZVPPall and diffuse functions. The polarisability is the electronic part alone, from the dipole in small static fields. The check that follows covers only the members that are marked as within it. On 16 measured polarisabilities (of hydrides, halides, three metallocenes and OsO4), ωB97M-V is off by a mean of 0.31 Å³ (3.6%), which passes the limit of 6% that was set beforehand, as do its trends."], "members": [{"member": "RuCl2", "ωB97M-V": 9.79}, {"member": "RuOCl2", "note": "The methods disagree on the spin of RuOCl2: the triplet is lower in r²SCAN-D4, by up to 0.03 eV. The relaxed RuOCl2 is taken as the singlet in every method. In the reference determinant of CCSD(T), RuOCl2 is a mixture of spins (⟨S²⟩ is 0.45, against 0.00 for a pure singlet), which makes CCSD(T) less sure.", "ωB97M-V": 10.4}, {"member": "RuO2Cl2", "ωB97M-V": 10.7}]}]}